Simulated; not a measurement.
{"formula": "HfNiPtCu", "space_group": "I-4m2", "property": "surface energy and work function", "of": {"face": "(1 1 2)", "termination": "HfNiPtCu, with HfNiPtCu at 2.23 Å beneath it as cut"}, "method": {"name": "r²SCAN on a slab", "program": "dft", "known_error": "In our r²SCAN tests, work functions were 0.2 eV too low on average and up to 0.7 (37 faces of 16 crystals), and five elements' mean surface energies within 21% of measurement; compounds' are untested."}, "notes": ["The slab has no spin, so any moment that Ni would take up at the face is left out.", "The surface stress is rough: in our test on one face of a metal, it went from 0.8 to 1.9 N/m with the mesh and the thickness.", "The cut breaks 7.8 Hf–Cu (2.74 Å), 7.8 Hf–Ni (2.72 Å), 7.8 Hf–Pt (2.72 Å), 7.8 Ni–Cu (2.72 Å), 7.8 Ni–Pt (2.74 Å) and 7.8 Pt–Cu (2.72 Å) bonds per nm², for the two new faces together.", "The slab is bare and stoichiometric. A learned potential (PET-OMat) chose its cut and starting positions, from which r²SCAN relaxed it. A reconstruction may have been missed, and no other thickness was tried.", "The values leave out spin–orbit coupling."], "structure": {"cell": {"a": 3.871, "c": 7.649}, "sites": [["Hf", "2a", 0, 0, 0], ["Ni", "2c", 0, 0.5, 0.25], ["Pt", "2d", 0, 0.5, 0.75], ["Cu", "2b", 0, 0, 0.5]], "relaxed_in": "r²SCAN", "starting_structure": "a calculated one from the Alexandria database", "slab": {"atoms": 28, "thickness_A": 15.6, "surface_cell": {"a": 4.7, "b": 5.47, "gamma": 90.0}}}, "values": {"surface_energy_J_per_m2": 1.99, "work_function_eV": 4.54, "tensile_surface_stress_averaged_over_directions_N_per_m": 3.1, "outer_atoms_move_out_from_slab_middle_A": {"Pt": -0.01, "Cu": 0.02, "Ni": -0.09, "Hf": -0.04}}, "ground_state": {"method": "r²SCAN", "program": "dft", "energy_above_hull_meV_per_atom": 39, "magnetic_order": "none"}, "run_times": {"this_property": ["The learned potential PET-OMat, first guess at the structure, which DFT may not use (4 atoms): 9 s on 4 vCPUs (AMD EPYC).", "The learned potential PET-OMat, screening and relaxations of candidate slabs, 3 runs (at most 112 atoms): from 31 s (1 face) to 91 s (13 faces) on 16 vCPUs (AMD EPYC), summing to 2.6 min.", "r²SCAN relaxation in a fixed cell, 4 runs (cell with vacuum, 5 steps): from 19 s (16 atoms, 100 k-points) to 2.2 min (40 atoms, 40 k-points) on 16 vCPUs, summing to 4.6 min.", "r²SCAN single point, 5 runs: from 24 s (16 atoms, 196 k-points, cell with vacuum) to 2.0 min (40 atoms, 96 k-points, cell with vacuum) on 16 vCPUs (AMD EPYC), summing to 4.4 min.", "r²SCAN single point, 3 runs (4 atoms): from 34 s (3,332 k-points) to 39 s (3,600 k-points) on 4 vCPUs (AMD EPYC), summing to 1.8 min.", "Together these used 3.2 vCPU-hours.", "These runs were for 4 cuts of its faces together."]}}